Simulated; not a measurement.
{"formula": "Hf2TiIn3", "space_group": "Cmmm", "property": "magnetic moments under pressure", "method": {"name": "r²SCAN, from cells of slightly less and more volume with the shape and atoms relaxed, at 0 K", "program": "dft", "known_error": "In our tests of r²SCAN on three strongly magnetic metals, the net moment's fall with pressure was within 12% of the measured one in two of them, but three times too small in YFe₂, and in 29 crystals whose d ln m/d ln V was 1 or more, another meta-GGA found no magnetic order in half, and typically differed by a factor of two in the rest."}, "notes": ["The values leave out spin–orbit coupling.", "The remaining notes are on the crystal's structure and ground state.", "r²SCAN can give a metal moments that are too large, or that the real one lacks, and can choose the wrong order."], "values": {"log_moment_slope_with_log_volume": 2.83, "hydrostatic_bulk_modulus_GPa": 102}, "structure": {"cell": {"a": 4.329, "b": 12.967, "c": 4.419}, "sites": [["Hf", "4i", 0, 0.3356, 0], ["Ti", "2a", 0, 0, 0], ["In", "2c", 0.5, 0, 0.5], ["In", "4j", 0, 0.1644, 0.5]], "relaxed_in": "r²SCAN", "starting_structure": "a calculated one from the Alexandria database"}, "ground_state": {"method": "r²SCAN", "program": "dft", "energy_above_hull_meV_per_atom": 0, "magnetic_order": "antiferromagnetic"}, "notes_on_the_results": {"notes": ["With 2% less and more volume (steps of 0.02 in ln V), and the shape and atoms relaxed, in the same magnetic order, the pressure changes by +2.12 and −1.94 GPa, which is a bulk modulus of 102 GPa. Each 1% of volume changes a by 0.32%, b by 0.32% and c by 0.36%.", "The integral of the spin density's size, which is 0.27 μB per atom, changes by −5.73% when squeezed and by +5.58% when stretched, so d ln m/d ln V is 2.83."]}, "run_times": {"this_property": ["r²SCAN relaxation in a fixed cell, 6 runs (12 atoms, 400 k-points, spin-polarised): from 28 s (1 step) to 44 s (2 steps) on 16 vCPUs (AMD EPYC), summing to 3.6 min."]}}